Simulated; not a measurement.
{"material": "amorphous HfAl₂O₅", "defect": "Mg in place of Hf", "method": "These results are calculated by density functional theory, in the hybrid HSE06 unless a key names another functional. The film is modelled by 6 periodic cells, with no surface, which were chosen from 8 for a low energy and a wide gap. First the learned potential PET-MAD-S 1.6 quenched them from the melt at about 70 K/ps, with springs to keep hot anions from pairing. r²SCAN then aged each by keeping whichever of over 100 local disturbances lowered it, and r²SCAN+rVV10 relaxed it to zero stress. Plain r²SCAN then relaxed its atoms once more. Each site is a random Hf atom of a cell. The film only relaxes about the defect, and isn't melted or annealed with it, so an impurity that was there during growth may be bonded otherwise. Our plane-wave PAW DFT code relaxed each charge at fixed volume and spin, first in r²SCAN (500 eV) from distorted starts and from the neighbouring charges' structures, and then in HSE06 (450 eV) from the best of those, at the k-point (¼, ¼, ¼), with Γ too for the band edges. Spin–orbit coupling and zero-point motion are left out. Charged cells have Kumagai and Oba's correction, and vertical levels that of Gake et al., both in our own code, with the film's dielectric constants from perturbation theory in r²SCAN, at Γ in one to three of its cells.", "known_error": "In our tests, mostly on vacancies, H and main-group guests in oxides and nitrides, a site's thermodynamic level in HSE06 moved by 0.05 eV in VASP at the same structures (root mean square), by 0.2 in a cell four times as large, and by 0.2 with 60% more starts, which moved a mean of six sites by 0.1. Most hardly moved, and a few by 1 eV or more. Those starts moved HSE06's vertical levels by 0.4 eV, and formation energies in both HSE06 and r²SCAN by 0.2, apart from two sites in Si₃N₄. Where we compared them, HSE06's gaps of such cells lay from about 1.5 eV under measured ones (SiO₂ and AlN) to about 1 over (Nb₂O₅), so whether a level near an edge is in a real film's gap isn't settled.", "check_against_measurements": "In HSE06, eleven vertical levels in amorphous oxides were 0.9 eV from measured absorption, photoemission and detrapping energies (root mean square), which misses our bar of 0.6, though an absorption also has the attraction that these leave out. The error in a change was 1.2 eV, against 2.1 for predicting none. HSE06's thermodynamic levels in two silicate glasses failed against redox potentials in melts: under 80% of pairs were in order, and changes were worse than predicting none. A melt compensates each charge and these cells don't, and the errors follow the defect's charge, by about 1 eV for each unit.", "definitions": "A level is the Fermi level at which two relaxed charges are equal in energy, whatever barrier lies between them. A vertical level keeps the atoms of its first charge, and has no attraction between electron and hole. Each method's edges are its own highest filled and lowest empty levels of the same cell with nothing added. They can be tail states, and they and the film's own traps can lie on the miscoordinated atoms that a fast quench leaves. U is the level at which a charge gains an electron less that at which it loses one. It is given only at sites where every carrier is on or beside the defect, and the spin on the Mg changes in both steps with no bond between anions made or broken, so its mean needn't be the difference of the mean levels. A carrier counts as spread if under about half of it lies in a sphere of 15 atoms' volume. So small a cell can't hold a shallow, hydrogen-like state. A state with no unpaired electron is spin-restricted. Each method has its own state of each charge, which is the lowest that it found, except that one with a spread carrier has to be 0.7 eV lower to count, and one with a carrier trapped elsewhere 0.5 eV. Charges that weren't tried can be lower, as the film itself can trap further carriers. A bond is any contact within 0.45 Å of the covalent radii's sum that no third atom bridges at over 80°. Formation energies have the Fermi level at the method's own valence edge, and exchange atoms with hcp Mg and hcp Hf. They leave out what the glass itself gained, where undoing the defect shows a gain. If the Mg held all the change, its formal valence would be the charge plus 4. An atom's spin or share is that in its Voronoi cell.", "charges_tried": ["0", "−1", "−2"], "site": "1 of 6", "place_angstrom": [0.98, 8.99, 2.26], "bonds_of_the_Hf_that_was_there_in_r2scan": "O at 2.06, O at 2.06, O at 2.08, O at 2.09, O at 2.15, O at 2.25, O at 2.28 Å", "the_host_cells_atoms_by_number_of_bonds_in_r2scan": {"Al": {"4": 7, "5": 19, "6": 2}, "Hf": {"5": 1, "6": 4, "7": 8, "8": 1}, "O": {"2": 2, "3": 48, "4": 20}}, "structure_before_relaxing_made_from_the_r2scan_host": {"lattice_angstrom": [[10.701, 0.429, -0.087], [0.432, 10.55, 0.058], [-0.091, 0.06, 11.03]], "positions_angstrom": {"Al1": [8.18, 1.33, 3.96], "Al2": [1.84, 8.14, 5.42], "Al3": [6.03, 7.65, 1.26], "Al4": [7.5, 6.1, 3.25], "Al5": [4.05, 1.26, 1.24], "Al6": [1.04, 1.0, 4.58], "Al7": [5.02, 3.07, 10.17], "Al8": [5.67, 1.06, 7.17], "Al9": [3.54, 5.79, 11.49], "Al10": [9.41, 4.62, 0.32], "Al11": [4.93, 4.91, 3.36], "Al12": [7.87, 7.43, 9.69], "Al13": [9.04, 1.75, 6.68], "Al14": [6.92, 3.25, 7.72], "Al15": [5.75, 8.58, 8.24], "Al16": [3.57, 0.97, 8.9], "Al17": [7.53, 7.32, 6.59], "Al18": [1.52, 2.68, 6.97], "Al19": [4.56, 9.72, 5.93], "Al20": [3.55, 9.8, 3.42], "Al21": [8.38, 9.15, 2.15], "Al22": [6.75, 5.09, 10.49], "Al23": [5.56, 7.41, 4.66], "Al24": [1.27, 4.99, 5.55], "Al25": [7.17, 3.0, 2.05], "Al26": [10.53, 2.21, 2.16], "Al27": [9.54, 9.46, 4.95], "Al28": [5.02, 1.67, 4.08], "Hf29": [1.59, 10.29, 7.63], "Hf30": [3.28, 8.94, -0.15], "Hf31": [6.68, 10.73, 10.71], "Hf32": [8.6, 4.65, 5.59], "Hf33": [10.26, 10.85, 10.45], "Hf34": [10.01, 4.77, 8.39], "Hf35": [10.34, 6.63, 2.71], "Hf36": [1.98, 3.88, 2.41], "Hf37": [4.54, 4.37, 6.23], "Hf38": [2.85, 7.07, 8.22], "Hf39": [10.35, 7.93, 7.48], "Hf40": [1.39, 2.87, 10.62], "Hf41": [0.49, 6.99, 10.68], "O42": [7.77, 4.12, 0.75], "O43": [2.21, -0.12, 9.38], "O44": [5.91, 6.91, 2.87], "O45": [2.28, 8.47, 3.8], "O46": [3.92, 5.57, 7.66], "O47": [8.78, 2.19, 2.43], "O48": [4.36, 7.45, 0.81], "O49": [1.09, 3.23, 8.57], "O50": [11.25, 6.41, 8.71], "O51": [6.91, 9.18, 9.52], "O52": [6.84, 9.27, 1.28], "O53": [7.34, 1.5, 7.35], "O54": [7.25, 6.62, 4.98], "O55": [9.96, 6.26, 0.68], "O56": [0.4, 1.39, 6.24], "O57": [4.9, 4.82, 10.82], "O58": [1.22, 8.4, 8.51], "O59": [2.63, 2.28, 1.32], "O60": [0.47, 9.01, 6.15], "O61": [5.11, 2.75, 7.21], "O62": [5.61, 2.14, 0.77], "O63": [2.95, 10.68, 4.95], "O64": [8.56, 2.8, 5.08], "O65": [6.7, 4.52, 6.45], "O66": [4.15, 0.7, 2.89], "O67": [4.6, 5.9, 4.83], "O68": [1.1, 2.42, 3.57], "O69": [1.18, 7.02, 1.69], "O70": [2.02, 4.62, 0.33], "O71": [8.42, 10.05, 3.61], "O72": [3.07, 8.68, 6.64], "O73": [6.48, 3.74, 9.33], "O74": [4.26, 8.16, 9.1], "O75": [5.04, 10.22, 7.71], "O76": [9.79, 9.53, 1.17], "O77": [8.03, 0.95, 10.65], "O78": [5.19, 0.65, 5.5], "O79": [3.66, 5.06, 2.17], "O80": [6.91, 6.78, 0.01], "O81": [4.58, 10.53, 11.15], "O82": [8.78, 3.42, 7.53], "O83": [1.17, 5.21, 3.82], "O84": [10.11, 3.74, 10.13], "O85": [3.32, 2.5, 9.88], "O86": [9.06, 6.25, 7.04], "O87": [5.36, 1.34, 9.22], "O88": [10.69, 4.52, 6.23], "O89": [0.11, 0.19, 3.27], "O90": [10.96, 1.52, 0.46], "O91": [6.58, 1.87, 3.36], "O92": [1.4, 6.61, 6.29], "O93": [8.47, 5.59, 9.7], "O94": [8.94, 0.54, 5.42], "O95": [8.76, 8.59, 6.32], "O96": [2.52, 6.86, 10.29], "O97": [2.85, 9.69, 1.76], "O98": [2.57, 1.3, 7.43], "O99": [10.47, 8.35, 3.78], "O100": [6.9, 7.16, 8.23], "O101": [4.43, 3.36, 4.22], "O102": [6.62, 4.52, 2.99], "O103": [9.51, 8.24, 9.44], "O104": [2.5, 3.84, 6.05], "O105": [8.4, 7.4, 2.43], "O106": [5.84, 8.25, 6.37], "O107": [10.1, 0.73, 8.36], "O108": [1.08, 8.97, 11.05], "O109": [10.76, 3.94, 1.51], "O110": [9.09, 5.32, 3.73], "O111": [4.79, 8.92, 4.29], "Mg112": [0.98, 8.99, 2.26]}}, "gap_in_hse06_ev": 5.98, "gap_in_r2scan_ev": 4.72, "levels": [{"charges": "0/−1", "above_valence_edge_in_hse06_ev": 1.72, "below_conduction_edge_in_hse06_ev": 4.26, "above_valence_edge_in_r2scan_ev": 0.95, "notes_on_hse06": ["Here a carrier lies mainly on the film's atoms beyond the defect's first neighbours at charge 0, in a trap that the film has anyway or that the defect made."]}, {"charges": "−1/−2", "above_valence_edge_in_hse06_ev": 1.12, "below_conduction_edge_in_hse06_ev": 4.86, "above_valence_edge_in_r2scan_ev": 0.29, "notes_on_hse06": ["Here the spin changes on the atoms beside the Mg, and hardly on the Mg itself."]}, {"charges": "0/−2", "above_valence_edge_in_hse06_ev": 1.42, "below_conduction_edge_in_hse06_ev": 4.56, "above_valence_edge_in_r2scan_ev": 0.62, "notes_on_hse06": ["Here a carrier lies mainly on the film's atoms beyond the defect's first neighbours at charge 0, in a trap that the film has anyway or that the defect made."]}], "vertical_levels": [{"from_charge": "−1", "to_charge": "−2", "above_valence_edge_in_hse06_ev": 3.8, "below_conduction_edge_in_hse06_ev": 2.18}], "states_in_hse06": [{"charge": "0", "unpaired_electrons": 2, "carriers": "some trapped elsewhere in the film", "lowest_of_the_charges_tried_at_fermi_levels": "below 1.42 eV", "formation_energy_in_r2scan_ev": 6.62, "bonds_of_the_added_Mg": "O at 2.01, O at 2.05, O at 2.13, O at 2.22, O at 2.25, O at 2.30 Å", "atoms_with_most_spin": [{"atom": "O45", "spin": 0.83, "from_the_added_atom_angstrom": 2.9, "bonds": "Al at 1.82, Al at 2.05 Å"}, {"atom": "O64", "spin": 0.81, "from_the_added_atom_angstrom": 5.1, "bonds": "Al at 1.87, Hf at 2.10 Å"}, {"atom": "O111", "spin": 0.13, "from_the_added_atom_angstrom": 4.5, "bonds": "Al at 1.76, Al at 1.78, Al at 1.82 Å"}, {"atom": "O94", "spin": 0.11, "from_the_added_atom_angstrom": 4.4, "bonds": "Al at 1.76, Al at 1.83, Al at 1.88 Å"}], "other_minima": [{"uncorrected_energy_over_this_in_hse06_ev": 0.35, "unpaired_electrons": 2}, {"uncorrected_energy_over_this_in_hse06_ev": 0.58, "unpaired_electrons": 0, "carriers": "on or beside the defect"}, {"uncorrected_energy_over_this_in_hse06_ev": 0.68, "unpaired_electrons": 2}, {"uncorrected_energy_over_this_in_hse06_ev": 1.16, "unpaired_electrons": 2, "carriers": "on or beside the defect"}], "unpaired_electrons_tried_in_either_method": [0, 2], "starts": {"HSE06": 5, "r²SCAN": 18}, "largest_force_ev_per_angstrom": 0.041, "relaxed_positions_of_atoms_that_moved_over_0.15_angstrom": {"Al1": [8.26, 1.34, 3.76], "Al2": [1.76, 8.37, 5.21], "Al6": [0.93, 1.06, 4.47], "Al8": [5.49, 1.09, 7.27], "Al13": [8.97, 1.47, 7.08], "Al15": [5.81, 8.52, 8.41], "Al16": [3.52, 0.94, 9.2], "Al18": [1.76, 2.59, 7.01], "Al19": [4.75, 9.52, 6.04], "Al20": [3.52, 9.66, 3.34], "Al25": [6.99, 2.98, 1.95], "Al26": [10.19, 2.0, 1.71], "Al27": [9.65, 9.63, 5.03], "Hf30": [3.16, 8.87, -0.07], "Hf33": [10.19, 10.55, 10.33], "Hf35": [10.5, 6.84, 2.82], "Hf36": [1.91, 3.76, 2.52], "Hf41": [0.56, 6.82, 10.78], "O44": [6.06, 7.04, 2.85], "O45": [2.82, 7.81, 3.84], "O46": [4.1, 5.74, 7.58], "O47": [8.49, 2.0, 2.05], "O49": [1.05, 3.09, 8.53], "O51": [6.93, 9.11, 9.7], "O53": [7.23, 1.43, 7.41], "O55": [10.01, 6.18, 0.85], "O56": [0.68, 1.35, 6.24], "O60": [0.45, 9.12, 6.25], "O63": [2.34, 10.14, 4.61], "O64": [8.95, 2.92, 4.5], "O65": [6.8, 4.42, 6.34], "O68": [1.72, 2.48, 3.93], "O75": [5.27, 10.05, 7.73], "O77": [8.01, 0.88, 10.38], "O78": [4.97, 0.64, 5.57], "O79": [3.65, 4.9, 2.16], "O82": [8.81, 3.29, 7.38], "O89": [-0.1, 0.51, 3.14], "O90": [10.86, 1.42, 0.17], "O94": [8.93, 0.83, 5.44], "O98": [2.83, 1.23, 7.53], "O99": [10.84, 8.58, 3.95], "O104": [2.56, 3.96, 6.22], "O105": [8.56, 7.52, 2.6], "O106": [5.9, 8.11, 6.28], "O107": [10.03, 0.61, 8.25], "O108": [1.03, 8.82, 10.94], "O109": [10.74, 3.69, 1.56], "Mg112": [0.85, 9.17, 2.15]}}, {"charge": "−1", "unpaired_electrons": 1, "carriers": "on or beside the defect", "formation_energy_in_r2scan_ev": 7.57, "correction_included_in_hse06_ev": 0.37, "bonds_of_the_added_Mg": "O at 2.00, O at 2.03, O at 2.05, O at 2.08, O at 2.21 Å", "atoms_with_most_spin": [{"atom": "O45", "spin": 0.73, "from_the_added_atom_angstrom": 2.6, "bonds": "Al at 1.77, Al at 1.95 Å"}, {"atom": "O111", "spin": 0.21, "from_the_added_atom_angstrom": 4.3, "bonds": "Al at 1.76, Al at 1.76, Al at 1.85 Å"}], "other_minima": [{"uncorrected_energy_over_this_in_hse06_ev": -0.43, "unpaired_electrons": 1, "carriers": "some trapped elsewhere in the film"}, {"uncorrected_energy_over_this_in_hse06_ev": -0.24, "unpaired_electrons": 1, "carriers": "some trapped elsewhere in the film"}], "unpaired_electrons_tried_in_either_method": [1], "starts": {"HSE06": 4, "r²SCAN": 15}, "largest_force_ev_per_angstrom": 0.026, "relaxed_positions_of_atoms_that_moved_over_0.15_angstrom": {"Al2": [1.62, 8.1, 5.35], "Al4": [7.62, 6.27, 3.25], "Al13": [8.99, 1.55, 7.05], "Al16": [3.54, 0.88, 9.08], "Al18": [1.7, 2.6, 7.03], "Al21": [8.41, 9.31, 2.16], "Al25": [7.46, 3.19, 2.3], "Al26": [10.67, 2.16, 2.16], "Al27": [9.62, 9.58, 5.06], "Hf35": [10.49, 6.81, 2.79], "O44": [6.06, 7.11, 2.87], "O45": [2.59, 8.21, 3.87], "O47": [8.94, 2.21, 2.49], "O56": [0.61, 1.38, 6.25], "O62": [5.47, 2.0, 0.6], "O64": [8.26, 2.98, 4.83], "O69": [1.18, 7.17, 1.7], "O71": [8.55, 10.12, 3.68], "O76": [9.76, 9.73, 1.15], "O77": [8.01, 1.0, 10.47], "O81": [4.49, 10.52, 10.95], "O91": [6.63, 1.87, 3.21], "O94": [9.01, 0.73, 5.5], "O98": [2.72, 1.24, 7.5], "O99": [10.75, 8.39, 4.09], "O102": [6.7, 4.67, 3.01], "O105": [8.58, 7.61, 2.56], "Mg112": [0.94, 9.17, 2.1]}}, {"charge": "−2", "unpaired_electrons": 0, "lowest_of_the_charges_tried_at_fermi_levels": "above 1.42 eV", "formation_energy_in_r2scan_ev": 7.86, "correction_included_in_hse06_ev": 0.89, "bonds_of_the_added_Mg": "O at 2.02, O at 2.06, O at 2.06, O at 2.10, O at 2.22, O at 2.26 Å", "other_minima": [{"uncorrected_energy_over_this_in_hse06_ev": 0.35, "unpaired_electrons": 0}], "unpaired_electrons_tried_in_either_method": [0], "starts": {"HSE06": 2, "r²SCAN": 8}, "largest_force_ev_per_angstrom": 0.049, "relaxed_positions_of_atoms_that_moved_over_0.15_angstrom": {"Al2": [1.54, 8.11, 5.29], "Al5": [3.44, 0.74, 1.35], "Al10": [9.5, 4.5, 0.62], "Al13": [9.05, 1.53, 6.99], "Al20": [3.43, 9.71, 3.5], "Al25": [7.06, 2.92, 1.93], "Al26": [10.31, 1.89, 1.83], "Al27": [9.49, 9.53, 5.09], "Hf29": [1.71, 10.26, 7.52], "Hf30": [3.22, 8.82, -0.25], "Hf33": [10.26, 10.54, 10.34], "Hf35": [10.4, 6.8, 2.84], "Hf41": [0.55, 6.8, 10.83], "O46": [4.05, 5.69, 7.61], "O47": [8.62, 1.97, 2.2], "O55": [9.98, 6.14, 0.84], "O59": [2.49, 2.18, 1.29], "O62": [5.87, 2.16, 0.67], "O64": [8.56, 2.92, 4.72], "O68": [1.71, 2.61, 4.0], "O77": [8.07, 0.76, 10.43], "O81": [4.5, 10.55, 11.02], "O84": [10.12, 3.93, 10.22], "O89": [0.28, 0.43, 3.18], "O90": [10.89, 1.44, 0.19], "O94": [8.88, 0.67, 5.47], "O95": [8.68, 8.69, 6.47], "O99": [10.48, 8.26, 4.21], "O104": [2.53, 3.95, 6.24], "O107": [10.06, 0.63, 8.25], "O108": [1.11, 8.8, 10.99], "O109": [10.74, 3.65, 1.69]}}]}